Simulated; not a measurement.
{"step": "(CH3)3CNH2* → (CH3)3CNH* + H*", "covered_by": "Al*, 24 in the cell, or 17.2 a nm²", "face": "Al₃Ta(110)", "about": "Part of a network of reactions for the thermal atomic layer deposition of Al3Ta on itself. The slab was cut from the crystal at rev-vdW-DF2's lattice (a = 3.846, c = 8.550 Å), and is 8.1 Å thick, with its lowest 57% of atoms held and Al outermost. In rev-vdW-DF2 it had the lowest surface energy of 23 endings of 9 low-index faces that aren't polar, each in its smallest cell, at chemical potentials midway between those of the film's equilibria with its two neighbouring solids. In rev-vdW-DF2's tests of this slab with Cl, CO and an adatom, a finer k-mesh than the energies' moved an energy of adsorption by up to 0.01 eV (0.7%), a wider cell (where the site was the same) by 0.01 eV (0.6%), and more held layers by 0.04 eV (2.3%), where the percentages are of those energies' mean size.", "method": "Plane-wave PAW DFT in our DFT code. rev-vdW-DF2 made the structures and vibrations, from starts that learned potentials proposed, and r²SCAN+rVV10, optB88-vdW and RPBE are single points on those structures. optB88-vdW is close kin to rev-vdW-DF2, so their agreement shows little. RPBE has no dispersion, so it binds large fragments too weakly, to the slab and to each other. A star marks what is adsorbed. Energies are electronic, with no zero-point energy unless they say so. PET-MAD ran with D3 dispersion. The slab is Al66Ta18, with its lowest 48 atoms held, in a cell of 1.40 nm² by 30 Å, with a dipole correction. Its k-mesh is 2×2 shifted for structures and 3×3 for energies, which are extrapolated from a Gaussian smearing of 0.2 eV. Each energy had a search for lower electronic states. rev-vdW-DF2's also tested for a magnet, and the other methods have spin only where it found one. In a bond or a structure the slab's atoms are marked (s) and the layer's (l), and z is from the slab's highest atom under the layer alone. Atoms count as bonded within 1.22 times the sum of their covalent radii plus 0.1 Å, and hollows of different stacking aren't told apart. Wavenumbers are with the slab held still, so by the reduced mass the stretch of a bond to one of its atoms is too low, by up to about half where that atom is much the lighter. The layer is held still too, so the stretch of a heavy atom's bond to one of its light atoms can be several times too low. The layer serves as the surface. Its atoms stay near their places in the lowest arrangement found in which all touch the slab, and none of the slab's moves by over about 1.8 Å. Each energy is taken against that layer alone. Whatever the equation names is added to the whole layer. Whether such a layer would form, or last at a process's temperature, isn't tested here. Each reactant and product is at its lowest found, in a cell of its own with the whole layer.", "the_layer_alone_in_rev-vdW-DF2": {"copies_by_their_bonds": {"Al to 1 Al": 12, "Al to 5 Al": 6, "Al to 4 Al and 1 Ta": 6}, "contacts_of_bonding_length_between_copies": {"Al–Al": 72}}, "search": "The learned potential PET-MAD began 18 scans and 40 guesses with the bonds half made, and refined the lowest. DFT tried 2 of its lowest paths, and a lower one may exist. Moves between sites are taken to be faster than the step.", "known_errors": ["Against 15 barriers of small molecules on Ru, Rh, Ir and NiAl, derived from measurements (three are those of functionals that match molecular beams, one of them RPBE), the mean absolute error was 0.41 eV (46% of the mean size) in rev-vdW-DF2, 0.50 (55%) in r²SCAN+rVV10, 0.35 (39%) in optB88-vdW and 0.16 (18%) in RPBE. On average rev-vdW-DF2 put the 7 from the gas 0.56 eV (77%) too low, the 5 splittings on the surface 0.29 eV (31%) too low and the 3 recombinations 0.28 eV (22%) too high. In rev-vdW-DF2, 29 differences between them of over 0.2 eV (0.87 on average) were 58% off, and 86% had the right sign. So rev-vdW-DF2 missed our pass mark (0.2 eV and 25%, with differences under 50% off and 85% right in sign). RPBE met it. Trends between faces are barely tested. No measured case had a halogen, a precursor or a large ligand, or was on Mo or a silicide.", "That check is of clean faces. Among spectators only two values were checked, water's binding among O on Ru and CO's barrier to burning among O on Rh (with 0.44 of a layer, against the measured 0.5), and the mean absolute error was 0.18 eV (20% of the mean size) in rev-vdW-DF2, 0.33 (37%) in r²SCAN+rVV10, 0.18 (21%) in optB88-vdW and 0.27 (30%) in RPBE. These are too few for a pass.", "A lower arrangement may exist. A fragment that is no step's reactant has seldom had such a start.", "Of 161 random states and tops on covered faces, a search twice as long from another seed found one lower by over 0.1 eV for 29 (18%), by 1.12 eV at most, and only a higher one for 25. It found one for 1 of the 2 that had none.", "In 14 random cases with no spin in the narrower cells, VASP's r²SCAN+rVV10 gave the saddles' heights over their two ends within 0.008 eV of this program's on average (1.0% of their mean size), and 0.04 eV at worst."], "outcome": "The top is a saddle that was converged on DFT's forces, with a negative curvature along its mode. DFT relaxations from its two sides gave the structures before and after it. Those could stop at 0.05 eV/Å, so either may be a shelf and no true minimum.", "top_above_the_reactants_eV": {"covered": {"rev-vdW-DF2": 1.15, "r²SCAN+rVV10": 1.18, "optB88-vdW": 1.14, "RPBE": 1.25, "range": "0.11 eV, 9% of their mean size (0.04 eV without RPBE)"}, "clean": {"rev-vdW-DF2": 1.19, "r²SCAN+rVV10": 1.28, "optB88-vdW": 1.2, "RPBE": 1.29}}, "top_above_the_free_molecule_eV": {"covered": {"rev-vdW-DF2": 0.16, "r²SCAN+rVV10": 0.16, "optB88-vdW": 0.07, "RPBE": 0.97, "range": "0.90 eV, 265% of their mean size (0.09 eV without RPBE)", "signs": "agree"}, "clean": {"rev-vdW-DF2": 0.02, "r²SCAN+rVV10": 0.02, "optB88-vdW": -0.03, "RPBE": 0.85}}, "top_above_the_products_eV": {"covered": {"rev-vdW-DF2": 1.56, "r²SCAN+rVV10": 1.79, "optB88-vdW": 1.57, "RPBE": 1.32, "range": "0.47 eV, 30% of their mean size (0.23 eV without RPBE)"}, "clean": {"rev-vdW-DF2": 1.3, "r²SCAN+rVV10": 1.34, "optB88-vdW": 1.37, "RPBE": 1.25}}, "reaction_energy_eV": {"covered": {"rev-vdW-DF2": -0.41, "r²SCAN+rVV10": -0.61, "optB88-vdW": -0.43, "RPBE": -0.07, "range": "0.54 eV, 142% of their mean size (0.20 eV without RPBE)", "signs": "agree"}, "clean": {"rev-vdW-DF2": -0.11, "r²SCAN+rVV10": -0.06, "optB88-vdW": -0.18, "RPBE": 0.04}}, "rise_of_the_top_from_the_clean_face_eV": {"rev-vdW-DF2": 0.14, "r²SCAN+rVV10": 0.13, "optB88-vdW": 0.1, "RPBE": 0.11, "range": "0.04 eV, 33% of their mean size (0.04 eV without RPBE)", "signs": "agree"}, "rates": {"about": "By transition-state theory, at kT/h over the highest in free energy of the top and the two sides, with no tunnelling, diffusion or count of equivalent paths. Where two fragments meet, a constant is per site, and is to be multiplied by both coverages. The adsorbate's atoms vibrate harmonically on a rigid slab, with imaginary modes and those under 50 cm⁻¹ raised to that, which understates the entropy of what is loosely bound. They leave out the layer's own vibrations and the entropy of its arrangements.", "°C": [200, 300, 400], "forward": {"rev-vdW-DF2_zero_point_change_to_the_top_eV": -0.26, "rev-vdW-DF2_prefactor_over_the_top_at_300_°C_per_s": "8.1e+12", "log10_rate_constant_per_s": {"rev-vdW-DF2": [3.3, 5.1, 6.3], "r²SCAN+rVV10": [3.0, 4.8, 6.1], "optB88-vdW": [3.4, 5.2, 6.4], "RPBE": [2.3, 4.2, 5.6], "range": [1.1, 1.0, 0.8], "range_without_RPBE": [0.4, 0.4, 0.3]}}, "backward": {"rev-vdW-DF2_zero_point_change_to_the_top_eV": -0.08, "rev-vdW-DF2_prefactor_over_the_top_at_300_°C_per_s": "3.2e+13", "log10_rate_constant_per_s": {"rev-vdW-DF2": [-2.4, 0.5, 2.5], "r²SCAN+rVV10": [-4.8, -1.5, 0.8], "optB88-vdW": [-2.5, 0.4, 2.4], "RPBE": [0.1, 2.5, 4.2], "range": [4.9, 4.0, 3.4], "range_without_RPBE": [2.4, 2.0, 1.7]}}, "from_the_gas": {"about": "Of an ideal gas that is trapped at every collision, and then either leaves or takes this step, on 15 sites a nm².", "collisions_per_site_and_s_at_10_Pa": [9400.0, 8600.0, 7900.0], "log10_chance_per_collision": {"rev-vdW-DF2": [-4.3, -4.1, -4.0], "r²SCAN+rVV10": [-4.2, -4.1, -3.9], "optB88-vdW": [-3.3, -3.3, -3.3], "RPBE": [-12.8, -11.2, -10.0], "range": [9.5, 7.9, 6.7], "range_without_RPBE": [1.0, 0.8, 0.7]}}}, "in_rev-vdW-DF2": {"apart": {"(CH3)3CNH2*": "N to 1 Al", "(CH3)3CNH*": "N to 2 Al", "H*": "H to 2 Al"}, "along_the_path": {"before": {"eV_against_the_top_on_the_structures_mesh": -1.11, "parting_N14–H15_Å": 1.03, "bonded": "N to 1 Al"}, "top": {"eV_against_the_top_on_the_structures_mesh": 0.0, "parting_N14–H15_Å": 1.6, "bonded": "N to 1 Al; H to 1 Al"}, "after": {"eV_against_the_top_on_the_structures_mesh": -1.52, "parting_N14–H15_Å": 2.99, "bonded": "N to 2 Al; H to 2 Al"}}, "at_the_top": {"bonds_to_the_slab_Å": {"N14–Al(l)": [1.9], "H15–Al(l)": [1.78]}, "own_bonds_Å": {"C1–C5": 1.54, "C5–C6": 1.54, "C5–C10": 1.53, "C5–N14": 1.48}, "bader_charge_e": -1.04, "bader_charges_e": {"C1": 0.02, "C5": 0.36, "C6": 0.02, "C10": 0.01, "N14": -1.27}, "work_function_eV": {"the_layer_alone": 4.35, "with_it": 3.98}, "wavenumbers_cm-1": "825i 32 46 58 113 162 226 229 277 284 330 365 421 442 513 558 753 775 890 898 900 928 929 1004 1014 1150 1186 1199 1317 1342 1345 1373 1419 1424 1426 1443 1449 1456 2918 2923 2936 2981 2992 2996 3002 3009 3016 3321", "structure_Å": "C1 0.00 0.00 6.48; H2 0.79 -0.08 5.72; H3 0.38 -0.43 7.42; H4 -0.21 1.07 6.65; C5 -1.27 -0.73 6.02; C6 -2.35 -0.64 7.10; H7 -3.26 -1.16 6.78; H8 -2.61 0.42 7.30; H9 -2.00 -1.08 8.05; C10 -0.95 -2.20 5.73; H11 -0.18 -2.29 4.95; H12 -1.86 -2.74 5.38; H13 -0.58 -2.70 6.63; N14 -1.80 -0.12 4.78; H15 -3.18 -0.61 4.13; H16 -2.09 0.85 4.97; Al(l) -1.35 -0.35 2.95; Al(l) -4.36 -0.50 2.79"}}, "run_times": ["a search for a fragment's layers with the learned potential PET-MAD (114 atoms): 2,377 s on 16 vCPUs (AMD EPYC).", "anneals by molecular dynamics, and relaxations with a learned potential, and not DFT (108 atoms): 143 s on one shared H100.", "relaxations with a learned potential, and not DFT (108 atoms): 1 s on one shared H100.", "rev-vdW-DF2 relaxation of a slab in our DFT code, 2 runs (108 atoms): 69 to 93 s each on 16 vCPUs (AMD EPYC, Intel Xeon).", "rev-vdW-DF2 single point on a slab in our DFT code, with a search for lower electronic states, 4 runs (108 to 124 atoms): 59 to 462 s each on 16 vCPUs (AMD EPYC, Intel Xeon).", "a search for a fragment's poses with the learned potential PET-MAD (124 atoms): 1,033 s on 16 vCPUs (AMD EPYC).", "a search for a step's saddles with the learned potential PET-MAD (124 atoms): 1,068 s on 16 vCPUs (Intel Xeon).", "rev-vdW-DF2 search for a saddle and its ends in our DFT code, with the learned potential PET-MAD choosing the steps (124 atoms): 2,092 s on 16 vCPUs (AMD EPYC).", "r²SCAN+rVV10 single point on a slab in our DFT code, with a search for lower electronic states, 2 runs (108 to 124 atoms): 259 to 368 s each on 16 vCPUs (AMD EPYC, Intel Xeon).", "optB88-vdW single point on a slab in our DFT code, with a search for lower electronic states, 2 runs (108 to 124 atoms): 53 to 96 s each on 16 vCPUs (AMD EPYC).", "RPBE single point on a slab in our DFT code, with a search for lower electronic states, 2 runs (108 to 124 atoms): 61 to 129 s each on 16 vCPUs (Intel Xeon).", "rev-vdW-DF2 force constants of an adsorbate by finite differences in our DFT code, 3 runs (124 atoms): 617 to 1,623 s each on 16 vCPUs (AMD EPYC, Intel Xeon)."]}